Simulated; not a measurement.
{"formula": "CsEu(SeO4)2", "space_group": "R-3", "property": "magnetic ground state among collinear orders", "method": {"name": "r²SCAN", "program": "dft", "known_error": "On compounds whose moments are Eu's in our tests, it told rightly whether a magnet has a net moment or is an antiferromagnet in 40 of 65, gave a net moment to 25 of the 51 antiferromagnets, and gave moments to all 6 that have no magnetic order. Its competing phases and elements may have used any of our builds. Put on one zero, their energies agreed within 0.13 meV per atom in nine of ten, but about one magnetic run in fifty ended in another state."}, "notes": ["The moments are spins alone, and a site's is that within a sphere whose radius is about 0.4 of its atom's shortest bond.", "r²SCAN puts Eu's filled 4f levels too high, which narrows the gap of a compound of divalent Eu or closes it, and its volume can be 5% too small. It also binds trivalent Eu too weakly, by about 0.6 eV for each Eu atom beyond its usual error, in our test against measurement.", "Beside the open 4f shell of trivalent Ce, Eu or Yb, the gap in r²SCAN usually opens at the 4f levels, and was 4 to 8 times too narrow in our tests on five oxides."], "caution": "Some of these results are doubtful; see the notes after them.", "structure": {"cell": {"a": 5.451, "c": 26.057}, "sites": [["Cs", "3a", 0, 0, 0], ["Eu", "3b", 0, 0, 0.5], ["Se", "6c", 0, 0, 0.2406], ["O", "6c", 0, 0, 0.3026], ["O", "18f", 0.0226, 0.2952, 0.2186]], "relaxed_in": "r²SCAN", "starting_structure": "a guess, made by putting other elements into another crystal's structure, and relaxing or resizing it with learned potentials"}, "values": {"magnetic_order": "ferromagnetic", "kind_of_order_is_decided_in_this_method": false, "net_moment_μB_per_formula_unit": 6.0, "magnetisation_T": 0.31, "site_moments_μB": {"Eu": 5.96}, "list_of_orders": [{"order": "parallel spins", "energy_meV_per_magnetic_atom": 0}, {"order": "spins opposed in none of the Eu–Eu pairs at 5.45 Å and all at 9.24 Å", "energy_meV_per_magnetic_atom": 0.0}, {"order": "spins opposed in 2/3 of the Eu–Eu pairs at 5.45 Å and 2/3 at 9.24 Å", "energy_meV_per_magnetic_atom": 0.1}, {"order": "spins opposed in 2/3 of the Eu–Eu pairs at 5.45 Å and 1/3 at 9.24 Å", "energy_meV_per_magnetic_atom": 0.1}]}, "ground_state": {"method": "r²SCAN", "program": "dft", "energy_above_hull_meV_per_atom": 0}, "notes_on_the_results": {"notes": ["By their coarse meshes of k-points, the list's energies can be several meV off.", "The lowest orders that were compared lie within 1 meV per magnetic atom of each other, so in this method the crystal would order only below about 10 K, if at all, unless other pairs of spins couple more strongly.", "Its Eu has a moment of about 6 μB, which marks it as trivalent, or nearly so. The real trivalent ion has no moment in its ground state, since its orbital moment, which is left out here, cancels its spin. r²SCAN also puts its one empty majority-spin 4f level at or just above the Fermi level, which closes any real gap or makes it far too narrow.", "The magnetic order is undecided, since the lowest states are too close to rank with confidence. One of them has opposed spins and no net moment, and the values are for another.", "This is the lowest state found from four collinear starts. The list's distances and energies, per Eu, are from rougher runs with fewer k-points, on the structure relaxed from parallel spins. With the full k-points, and relaxed only where that promised a gain, the best other state lies within 0.1 meV per Eu of it. In the rougher runs, an opposed order at +0.1 meV per Eu has a gap in r²SCAN that is 0.05 eV wider than parallel spins'."]}}